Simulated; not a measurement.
{"formula": "K3SmNb2O8", "space_group": "P-3m1", "property": "relaxed structure and formation energy", "method": {"name": "r²SCAN", "program": "our DFT code", "known_error": "On compounds of trivalent lanthanides with 4f in the core in our tests, it missed measured volumes by 1.5% and five formation enthalpies by 0.1 eV per atom on average. Its competing phases and elements may have used any of our builds. Put on one zero, their energies agreed within 0.13 meV per atom in nine of ten, but about one magnetic run in fifty ended in another state."}, "notes": ["A learned potential took the relaxation's first steps, and DFT finished it. No distortion of lower symmetry was looked for, except any that an order of spins or orbitals brings, so the crystal may be unstable against one.", "The hull is built from a list of measured and predicted phases of these elements, in the same method. Most of those were relaxed by a learned potential and then loosely by DFT, which in a few left the potential's cell as it was.", "A label such as K1 counts that element's sites, in the structure's order.", "The formation energy is relative to bcc K, rhombohedral Sm, bcc Nb and O₂ molecules.", "Our list of phases has no other structure of this formula, so none was compared.", "Sm is calculated as trivalent, with its 4f electrons held in the core, so their moment and levels are left out. Its PAW file is pslibrary's, regenerated with an added f projector that was set by agreement with VASP.", "Holding 4f in the core leaves false steps in formation energy from one lanthanide to the next. In our tests against measurement, and relative to La₂O₃, the sesquioxides in plain r²SCAN are bound too weakly by 0.4 eV for each Pr, 0.25 for Nd and 0.1 for Sm, and too strongly by up to 0.1 for Tb to Er and 0.2 for Tm. Gd's and Lu's, with 4f in the valence, are 0.15 and 0.2 too weak on that scale. The steps are smaller in alloys. The energy above the hull mostly cancels these steps. A frozen 4f shell overstates the lanthanides' contraction. In our r²SCAN tests against measured cells, insulators' volumes were typically 2% too large with Pr or Nd and 1 to 2% too small with Dy to Tm, against 0.5% too large with Y, La or Lu. Sm's empty 4f level may really lie below the conduction band, and narrow the gap.", "The gap in r²SCAN is usually too narrow, unless a real 4f level lies inside it."], "structure": {"cell": {"a": 6.174, "c": 7.654}, "sites": [["K", "1a", 0, 0, 0], ["K", "2d", "1/3", "2/3", 0.3355], ["Sm", "1b", 0, 0, 0.5], ["Nb", "2d", "1/3", "2/3", 0.7775], ["O", "2d", "1/3", "2/3", 0.0116], ["O", "6i", 0.1716, 0.8284, 0.6846]], "relaxed_in": "r²SCAN", "before_relaxation": {"source": "a calculated one from the Alexandria database", "space_group": "P-3m1", "cell": {"a": 6.274, "c": 7.803}, "sites": [["K", "1a", 0, 0, 0], ["K", "2d", "1/3", "2/3", 0.3255], ["Sm", "1b", 0, 0, 0.5], ["Nb", "2d", "1/3", "2/3", 0.7705], ["O", "2d", "1/3", "2/3", 0.004], ["O", "6i", 0.1709, 0.8291, 0.681]]}}, "values": {"formation_energy_eV_per_atom": -2.81, "energy_above_hull_meV_per_atom": 39, "band_gap_eV": 4.84, "gap_is_direct": false, "least_direct_gap_eV": 4.88, "density_g_per_cm3": 3.82, "volume_Å3_per_atom": 18.05, "magnetic_order_without_4f_moments": "none", "dimensions_of_bonding": 3, "is_polar": false, "nearest_neighbours_Å": {"Nb–O": 1.79, "Sm–O": 2.32, "K–O": 2.48}, "neighbours": {"K1": "12 O (6 at 3.03 and 6 at 3.57 Å)", "K2": "10 O (1 at 2.48, 6 at 3.09 and 3 at 3.18 Å)", "Sm": "6 O at 2.32 Å [SmO₆ octahedron, angles 87 to 93°]", "Nb": "4 O (1 at 1.79 and 3 at 1.87 Å) [NbO₄ tetrahedron]", "O1": "1 Nb at 1.79 Å and 4 K (1 at 2.48 and 3 at 3.57 Å)", "O2": "1 Nb at 1.87 Å, 1 Sm at 2.32 Å and 4 K (1 at 3.03, 2 at 3.09 and 1 at 3.18 Å)"}, "shortest_distances_of_other_pairs_Å": {"K–Nb": 3.38, "K–Sm": 3.78}, "lowest_mixture_of_other_formulas": [{"formula": "KNbO3", "space_group": "R3m", "share_of_atoms": 0.357, "formation_energy_eV_per_atom": -2.777, "structure_is_from": "the Materials Project"}, {"formula": "KSm2NbO6", "space_group": "C2/m", "share_of_atoms": 0.357, "formation_energy_eV_per_atom": -3.286, "structure_is_by_analogy": true}, {"formula": "K3NbO4", "space_group": "P-1", "share_of_atoms": 0.286, "formation_energy_eV_per_atom": -2.393, "structure_is_by_analogy": true}], "energy_above_that_mixture_meV_per_atom": 39}, "notes_on_the_results": {"notes": ["Through its 6 O, Sm shares corners with 6 Nb. Through its 4 O, Nb shares corners with 3 Sm. That count leaves out K.", "No moments survive from a start with parallel spins.", "The band gap is indirect, from M to Γ. The least direct gap lies at Γ."]}, "run_times": {"relaxation_and_ground_state": ["The learned potential PET-OMat, first guess at the structure, which DFT may not use (14 atoms): 8 s on 4 vCPUs (AMD EPYC).", "Our DFT code, r²SCAN single point, 2 runs (14 atoms): 11 s (144 k-points) and 16 s (36 k-points, spin-polarised) on 4 vCPUs (Intel Xeon).", "Our DFT code, r²SCAN relaxation (14 atoms, 36 k-points, 7 steps): 12 s on 4 vCPUs (Intel Xeon).", "Our DFT code, r²SCAN single point with band energies, 2 runs (14 atoms, 36 k-points): 6 s (bands at 9 k-points) and 17 s (bands at 38 k-points) on 4 vCPUs (Intel Xeon).", "Together these used 4.7 vCPU-minutes."]}}